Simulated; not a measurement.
{"material": "amorphous Si₆₆Al₁₆La₉Mg₉ oxynitride with 26% N", "family": "silicate glasses and oxynitrides", "design": {"base": "Si", "second": "La", "second_percent": 9, "third": "Mg", "third_percent": 9, "fourth": "Al", "fourth_percent": 16, "nitrogen": 26}, "nominal_atomic_percent": {"Al": 6.2, "La": 3.49, "Mg": 3.49, "N": 15.92, "O": 45.31, "Si": 25.58}, "method": "One cell of this glass, which learned potentials quenched from the melt and DFT then relaxed. One cell's values scatter about the glass's. Springs kept the hot anions from pairing. So fast a quench leaves more disorder than a real glass has, and the composition may really crystallise or unmix. VASP then calculated the cells in r²SCAN+rVV10 at one k-point, without spin. A cell counts as relaxed if no force is over 0.15 eV/Å. A learned potential proposes how the ions follow a strain or a field, and directions in which it slides are pinned. That can leave one cell's modulus a fifth too high. The moduli are Voigt's averages, an upper bound. Neighbours are counted within 1.32 times the cation's usual distance to its three nearest anions, and their means are over the cations. The mean bond length averages each kind of bond's median. The formation energy is from the elements' crystals and molecules, whose runs had their own cutoff and k-meshes, with no correction. The electrons' responses are plain r²SCAN's. The spectrum is of independent electrons on a finer mesh, with the empty bands raised by HSE06's shift. Tauc's line is fitted where α is 30,000 to 200,000 per cm, and no gap is given where it ends well below the cells' lowest transitions. The index is at 633 nm, from ε∞ in a finite field, with that spectrum's dispersion.", "check_against_measurements": {"summary": "Against measurements on dense films and bulk glasses of oxides and oxynitrides, this method's mean error, and its root-mean-square error in a change, were: density 1% low and 5% (45 cases); Young's modulus 18% low and 21% (29 cases); index 1% high and 3% (34 cases); dielectric constant κ 3% low and 37% (76 cases); Tauc gap 13% low and 23% (31 cases, and 1 with no value). Over amorphous materials of all sorts, they were 1% high and 2% for 50 bond lengths, and 1% high and 13% for 53 coordination numbers. No formation energy or thermal conductivity was compared.", "properties": {"density": {"bar": "met", "least_change_taken_as_resolved": "12%"}, "Young's modulus": {"bar": "missed, with an error in a change of 21% (23% among films), against a bar of 11% and 64% for predicting no change", "least_change_taken_as_resolved": "26%"}, "refractive index": {"bar": "missed, with an error in a change of 4.1% among films, against a bar of 3.5% and 19% for predicting no change", "least_change_taken_as_resolved": "7%"}, "dielectric constant κ": {"bar": "missed, with an error in a change of 37% (45% among films), against a bar of 15% and 90% for predicting no change", "least_change_taken_as_resolved": "57%"}, "Tauc gap": {"bar": "missed, with an error in a change of 23%, against a bar of 9% and 39% for predicting no change", "least_change_taken_as_resolved": "26%"}, "mean bond length": {"bar": "missed, with an error in a change of 2.7% among films, against a bar of 2% and 22% for predicting no change", "least_change_taken_as_resolved": "4%"}, "mean coordination number": {"bar": "missed, with an error in a change of 13% (15% among films), against a bar of 10% and 69% for predicting no change", "least_change_taken_as_resolved": "17%"}}}, "atoms_in_the_cell": {"Al": 6, "La": 3, "Mg": 4, "N": 15, "O": 45, "Si": 25}, "density_g_per_cm3": 3.129, "youngs_modulus_gpa": 104.484, "mean_coordination": 4.342, "mean_bond_length_angstrom": 1.868, "formation_energy_ev_per_atom": -2.547, "static_dielectric_constant": 8.532, "refractive_index": 1.721, "tauc_gap_ev": 5.855, "bulk_modulus_gpa": 76.257, "shear_modulus_gpa": 41.082, "electronic_dielectric_constant": 2.915, "hse06_gap_between_levels_at_gamma_ev": 4.562, "failures": [], "structure_from_the_learned_potential": {"cubic_cell_side_angstrom": 10.704, "positions_angstrom": {"Al": [[3.228, 8.64, 6.76], [5.728, 6.03, 10.046], [9.884, 9.043, 0.012], [4.856, 5.451, 3.464], [2.432, 3.802, 3.952], [4.685, 3.279, 6.232]], "La": [[10.21, 3.546, 1.71], [8.417, 3.529, 8.666], [10.655, 7.331, 6.079]], "Mg": [[4.899, 8.995, 2.235], [2.093, 10.043, 1.0], [8.181, 5.736, 4.289], [1.545, 10.001, 8.51]], "N": [[10.379, 0.894, 5.622], [5.089, 1.154, 9.383], [5.551, 7.852, 9.919], [5.481, 1.623, 1.341], [6.408, 0.053, 7.608], [4.14, 9.854, 0.396], [6.872, 6.183, 5.892], [6.481, 8.891, 5.321], [8.681, 7.777, 10.136], [3.802, 9.774, 8.183], [0.725, 3.057, 4.352], [3.905, 4.55, 4.919], [8.39, 1.552, 1.961], [4.255, 7.11, 6.482], [7.2, 8.117, 7.9]], "O": [[8.605, 3.342, 4.722], [8.822, 5.252, 2.335], [0.349, 2.33, 10.606], [2.795, 1.313, 0.432], [6.668, 6.074, 0.781], [1.629, 5.026, 2.941], [2.136, 0.766, 4.414], [8.706, 10.195, 3.909], [9.974, 5.334, 5.147], [0.743, 9.645, 10.312], [3.983, 5.549, 1.955], [6.792, 5.521, 8.668], [6.786, 8.946, 2.566], [9.565, 4.998, 10.099], [10.359, 3.274, 6.862], [3.52, 9.474, 5.296], [6.038, 2.418, 3.918], [0.297, 7.143, 9.298], [9.51, 9.682, 1.528], [6.454, 3.283, 6.333], [9.11, 1.45, 8.009], [7.382, 3.655, 0.861], [1.802, 5.927, 6.082], [6.503, 4.919, 3.163], [7.605, 1.103, 5.461], [3.849, 4.46, 7.36], [1.105, 1.058, 7.929], [0.011, 0.856, 2.914], [9.045, 6.195, 7.813], [8.73, 9.689, 6.48], [2.71, 2.954, 9.162], [2.696, 9.397, 2.741], [1.727, 6.447, 0.718], [8.702, 7.654, 4.2], [2.862, 7.903, 9.62], [3.529, 2.701, 3.067], [4.235, 1.647, 6.742], [7.488, 1.742, 10.063], [5.086, 7.125, 3.917], [7.316, 9.97, 10.02], [2.119, 3.895, 0.779], [4.537, 0.271, 3.427], [1.489, 8.654, 7.061], [2.118, 5.465, 8.947], [4.467, 4.86, 9.937]], "Si": [[9.247, 0.238, 2.434], [7.111, 9.396, 6.819], [2.463, 5.28, 1.591], [0.669, 1.358, 4.334], [4.86, 1.805, 2.96], [3.144, 10.277, 4.008], [7.325, 5.04, 1.761], [3.338, 4.414, 8.93], [9.507, 6.466, 9.443], [10.516, 1.598, 7.242], [1.912, 2.581, 10.525], [3.372, 5.691, 6.167], [4.697, 0.511, 7.802], [4.2, 8.871, 9.692], [6.709, 0.55, 9.221], [5.651, 7.332, 5.448], [8.901, 0.186, 5.426], [7.179, 2.591, 5.063], [7.139, 2.038, 0.996], [7.358, 6.478, 7.445], [7.568, 8.755, 3.914], [1.777, 6.752, 9.834], [4.408, 0.827, 0.199], [10.167, 3.768, 5.295], [7.15, 8.386, 9.602]]}}, "structure_relaxed_by_dft": {"cubic_cell_side_angstrom": 10.7, "positions_angstrom": {"Al": [[3.236, 8.64, 6.751], [5.719, 6.019, 10.047], [9.874, 9.054, 0.014], [4.864, 5.451, 3.446], [2.436, 3.816, 3.963], [4.699, 3.281, 6.224]], "La": [[10.207, 3.516, 1.756], [8.42, 3.538, 8.696], [10.663, 7.329, 6.054]], "Mg": [[4.892, 8.977, 2.218], [2.096, 10.022, 1.005], [8.183, 5.742, 4.279], [1.544, 9.983, 8.505]], "N": [[10.382, 0.886, 5.639], [5.084, 1.157, 9.371], [5.541, 7.848, 9.927], [5.471, 1.647, 1.335], [6.399, 0.053, 7.598], [4.128, 9.86, 0.389], [6.864, 6.177, 5.88], [6.492, 8.884, 5.311], [8.683, 7.785, 10.123], [3.8, 9.769, 8.179], [0.745, 3.058, 4.384], [3.93, 4.56, 4.913], [8.37, 1.55, 1.98], [4.256, 7.11, 6.474], [7.171, 8.107, 7.899]], "O": [[8.619, 3.317, 4.707], [8.834, 5.252, 2.338], [0.32, 2.337, 10.616], [2.783, 1.319, 0.438], [6.678, 6.072, 0.773], [1.624, 5.036, 2.951], [2.134, 0.741, 4.415], [8.717, 10.187, 3.916], [9.954, 5.331, 5.157], [0.748, 9.632, 10.309], [3.975, 5.546, 1.947], [6.778, 5.514, 8.667], [6.78, 8.982, 2.551], [9.566, 5.012, 10.096], [10.345, 3.266, 6.876], [3.574, 9.489, 5.305], [6.024, 2.42, 3.933], [0.299, 7.146, 9.264], [9.526, 9.68, 1.542], [6.469, 3.283, 6.339], [9.089, 1.443, 8.023], [7.407, 3.654, 0.853], [1.807, 5.898, 6.072], [6.507, 4.91, 3.15], [7.606, 1.091, 5.46], [3.858, 4.457, 7.355], [1.096, 1.052, 7.957], [10.699, 0.883, 2.929], [9.025, 6.186, 7.809], [8.732, 9.676, 6.495], [2.686, 2.953, 9.158], [2.7, 9.361, 2.755], [1.726, 6.447, 0.706], [8.694, 7.65, 4.165], [2.86, 7.903, 9.602], [3.517, 2.705, 3.069], [4.23, 1.655, 6.728], [7.479, 1.743, 10.063], [5.096, 7.124, 3.9], [7.311, 9.971, 10.008], [2.1, 3.888, 0.792], [4.532, 0.273, 3.4], [1.495, 8.653, 7.033], [2.117, 5.465, 8.932], [4.456, 4.849, 9.936]], "Si": [[9.238, 0.241, 2.444], [7.106, 9.389, 6.817], [2.448, 5.279, 1.59], [0.677, 1.359, 4.352], [4.855, 1.816, 2.954], [3.161, 10.264, 4.009], [7.341, 5.04, 1.752], [3.329, 4.406, 8.918], [9.506, 6.475, 9.425], [10.501, 1.588, 7.262], [1.891, 2.579, 10.523], [3.382, 5.69, 6.16], [4.692, 0.512, 7.79], [4.2, 8.873, 9.685], [6.711, 0.555, 9.204], [5.65, 7.331, 5.439], [8.906, 0.178, 5.438], [7.184, 2.58, 5.066], [7.135, 2.038, 0.995], [7.343, 6.47, 7.437], [7.565, 8.762, 3.897], [1.774, 6.757, 9.815], [4.399, 0.838, 0.193], [10.164, 3.765, 5.305], [7.141, 8.382, 9.607]]}}, "run_times": ["melt and quench on the learned potential PET-MAD-S 1.6 (with VASP's single points, to correct its pressure), 6 runs (98 to 103 atoms): 2,810 to 8,972 s each on 4 vCPUs (AMD EPYC, Intel Xeon).", "r²SCAN+rVV10 relaxation in VASP, 6 runs (98 to 103 atoms): 260 to 1,306 s each on 16 vCPUs (AMD EPYC, Intel Xeon).", "r²SCAN response to a field in VASP, 4 runs (98 to 101 atoms): 1,227 to 3,564 s each on 16 vCPUs (AMD EPYC, Intel Xeon).", "r²SCAN+rVV10 force constants in VASP, 4 runs (98 to 101 atoms): 428 to 795 s each on 16 vCPUs (AMD EPYC, Intel Xeon).", "r²SCAN+rVV10 elastic constants in VASP, 6 runs (98 to 103 atoms): 665 to 1,796 s each on 16 vCPUs (AMD EPYC, Intel Xeon).", "HSE06 levels in VASP, 4 runs (98 to 101 atoms): 183 to 352 s each on 16 vCPUs (AMD EPYC).", "r²SCAN optical spectrum in VASP, 4 runs (98 to 101 atoms): 419 to 777 s each on 16 vCPUs (AMD EPYC, Intel Xeon)."]}